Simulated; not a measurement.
{"title": "BH₃(g) → BH₂* + H*, at the two atoms of one dimer (bare Si and bare Si) on Si₀.₇₅Ge₀.₂₅(001)-2×1", "sort": "dissociative adsorption", "process": "epitaxy on Si₀.₇₅Ge₀.₂₅ from the vapour, or its doping, pretreatment or contamination", "equation": "BH₃(g) → BH₂* + H*", "surface": "Si₀.₇₅Ge₀.₂₅(001)-2×1: rows of dimers, eight to a cell. It is clean. The site is the two atoms of one dimer (Si and Si), which are bare. In the equation, * marks a group on the surface.", "molecules": ["borane"], "series": [{"series": "dissociative adsorption, as the crystal changes (reaction: BH₃(g) → BH₂* + H*; face: (001)-2×1; cover of the other sites: none; site: the two atoms of one dimer)", "what_changes": "the crystal", "here": "Si₀.₇₅Ge₀.₂₅, at the two atoms of one dimer (bare Si and bare Si)"}, {"series": "dissociative adsorption, as the strain changes (reaction: BH₃(g) → BH₂* + H*; crystal: Si₀.₇₅Ge₀.₂₅; face: (001)-2×1; cover of the other sites: none; at the two atoms of one dimer (bare Si and bare Si))", "what_changes": "the strain", "here": "none"}, {"series": "dissociative adsorption, as the reaction changes (crystal: Si₀.₇₅Ge₀.₂₅; face: (001)-2×1; cover of the other sites: none; at the two atoms of one dimer (bare Si and bare Si))", "what_changes": "the reaction", "here": "BH₃(g) → BH₂* + H*"}], "method": {"slab": "The slab has 7 atomic layers, and was built at the weighted mean of the r²SCAN+rVV10 lattice constants of Si and Ge. Its atoms are in one fixed random arrangement, apart from the site's, and other arrangements would give other values. Its lowest two layers are held, as is the underside's ending of H. The top's reconstruction and cover were chosen, and weren't tested against others. For this record DFT relaxed all but the 64 held atoms of the slab's 144 (Ge₂₇Si₈₅H₃₂), in a periodic cell of 15.53 by 15.53 Å at 90° (2.41 nm²) that is 25 Å high.", "dft": "Plane-wave PAW DFT in our DFT code, with a cutoff of 510 eV (around which the plane waves fade out), the single k-point (0.25, 0.25), Gaussian smearing of 0.02 eV and a dipole correction. Each gas is one molecule in a box, at the same cutoff. Structures were converged on r²SCAN+rVV10's own forces, to 0.03 eV/Å unless a doubt says otherwise, by our optimiser, in which a learned potential only chooses the next point. Each energy is then a single point with a search for lower electronic states, magnetic ones included. The values in HSE06-D3(BJ), rev-vdW-DF2 and RPBE are such single points on r²SCAN+rVV10's structures, and not those methods' own minima or saddles. RPBE has no dispersion term, so can put a state that dispersion binds, as it does a large adsorbed molecule, far too high.", "search": "Paths were searched with the potential PET-MAD (PET-MAD-S 1.6, learned from r²SCAN without spin), with D3(BJ) added. From 2 choices of reacting atoms it relaxed 219 poses with the bonds half made, tried to climb from 31 of them to saddles, and drove the bonds from 20 other starts, and found 21 paths, repeats included. Some of those tries were on this slab with its other bare atoms of group IV capped by H, since the potential can let them catch the fragments. A saddle from there was only a first guess on the bare slab. 3 of the lowest paths were then tried in DFT. The record gives one that runs downhill from the gas if there is one, and otherwise the lowest, preferring those without side reactions. Each saddle has a negative curvature in DFT, and was followed down on both sides. A lower path, or another reaction altogether, may exist. Any barrier between the gas and the path's start wasn't searched for in DFT.", "zero_point_terms": "They are harmonic, from the vibrations of 10 atoms at and around the reacting bonds, with all the others held. Each is for r²SCAN+rVV10's own states, and needn't suit a method whose value is between others.", "warnings": "The optimiser's points go through the program's interface for dynamics, which can warn of a trajectory's energy whenever the search jumps to an unrelated structure. A real change of electronic state at a given structure shows against its single point, and is then listed as a doubt."}, "known_errors": ["This sort of step missed our check against measurements. Against 3 measured activation energies of hydrides' and HCl's sticking on Si(001) and Ge(001), with zero-point terms added and the lowest of our mechanisms for each, r²SCAN+rVV10 was off by 0.33 eV on average (98% of their mean size), and too low in each. On the same structures the error was 0.26 eV (77%) in HSE06-D3(BJ), 0.21 eV (62%) in rev-vdW-DF2, 0.19 eV (57%) in RPBE. An apparent activation energy of sticking is only a rough measure of the saddle's energy from the gas.", "In 94 random steps of this kind, a second search with two to four times the tries found a path more than 0.1 eV lower, or one with no barrier, in 6, where barriers averaged 1.0 eV. Six slower ones hadn't ended, and neither search can find a mechanism that wasn't among its routes.", "On our structures, mostly of non-metals, VASP's single points repeated 133 of r²SCAN+rVV10's barriers to 0.008 eV on average (1% of their mean size), and 159 reaction energies to 0.012 eV (1%). A finer k-mesh moved such values by under 0.01 eV on average (under 1%), and by 0.17 eV at most.", "Energies are electronic ones, extrapolated to no smearing, with no zero-point, thermal or entropy terms and no spin–orbit coupling. They hold for this slab and coverage, and the slab's size wasn't varied for this case."], "doubts": ["Some of these results are doubtful; see the notes after them."], "reacting_bonds": {"site_and_mechanism": "BH₂ goes to a surface Si atom and H to the other", "bonds_to_form": ["B145–Si12", "H146–Si11"], "bonds_to_break": ["B145–H146"]}, "outcome": "One saddle was found on the path.", "values": [{"quantity": "barrier", "definition": "The energy of the saddle less that of the path's start.", "eV": {"r²SCAN+rVV10": 0.09, "HSE06-D3(BJ)": 0.1, "rev-vdW-DF2": 0.09, "RPBE": 0.09}, "agreement": "The slab's 3 methods with dispersion span 0.01 eV.", "zero_point_term_to_add_eV": {"r²SCAN+rVV10": -0.05}}, {"quantity": "saddle's energy from the gas", "definition": "The energy of the saddle less that of the reactants apart. It's negative where the saddle lies below the gas's level.", "eV": {"r²SCAN+rVV10": -2.09, "HSE06-D3(BJ)": -2.03, "rev-vdW-DF2": -1.85, "RPBE": -1.54}, "agreement": "The slab's 3 methods with dispersion agree on the sign, and span 0.24 eV, or 11% of r²SCAN+rVV10's value. RPBE, without dispersion, has the same sign as r²SCAN+rVV10.", "zero_point_term_to_add_eV": {"r²SCAN+rVV10": 0.06}}, {"quantity": "reverse barrier", "definition": "The energy of the saddle less that of the path's end.", "eV": {"r²SCAN+rVV10": 0.02, "HSE06-D3(BJ)": 0.01, "rev-vdW-DF2": 0.03, "RPBE": 0.03}, "agreement": "The slab's 3 methods with dispersion span 0.02 eV.", "zero_point_term_to_add_eV": {"r²SCAN+rVV10": -0.01}}, {"quantity": "adsorption energy", "definition": "The energy of the path's start less that of the reactants apart. It's negative where the gas binds. In that state Si12–B145 formed already, though none of the step's bonds has parted. Only places near the reacting sites were searched.", "eV": {"r²SCAN+rVV10": -2.18, "HSE06-D3(BJ)": -2.12, "rev-vdW-DF2": -1.94, "RPBE": -1.63}, "agreement": "The slab's 3 methods with dispersion agree on the sign, and span 0.24 eV, or 11% of r²SCAN+rVV10's value. RPBE, without dispersion, has the same sign as r²SCAN+rVV10.", "zero_point_term_to_add_eV": {"r²SCAN+rVV10": 0.1}}, {"quantity": "reaction energy", "definition": "The energy of the path's end less that of the reactants apart. It's negative where the step releases energy. The product is the minimum in which this path ends, and may not be the lowest.", "eV": {"r²SCAN+rVV10": -2.11, "HSE06-D3(BJ)": -2.03, "rev-vdW-DF2": -1.88, "RPBE": -1.57}, "agreement": "The slab's 3 methods with dispersion agree on the sign, and span 0.23 eV, or 11% of r²SCAN+rVV10's value. RPBE, without dispersion, has the same sign as r²SCAN+rVV10.", "zero_point_term_to_add_eV": {"r²SCAN+rVV10": 0.07}}, {"quantity": "reaction energy to the lowest product found", "definition": "The same equation's energy, to the lowest product of a separate search over sites and conformers, which a learned potential proposed and DFT relaxed. No path to that product was calculated. This case's series take this value. Its route or site, before it relaxed: BH₂ goes to a surface Si atom and H to the other. In it Si11 is bonded to H146, Si27, Si12 and Ge23; Si12 is bonded to B145, Si28, Si11 and Si24; B145 is bonded to H148, H147, Si12, Si24 and Si8; H146 is bonded to Si11.", "eV": {"r²SCAN+rVV10": -2.41, "HSE06-D3(BJ)": -2.28, "rev-vdW-DF2": -2.15, "RPBE": -1.75}, "agreement": "The slab's 3 methods with dispersion agree on the sign, and span 0.26 eV, or 11% of r²SCAN+rVV10's value. RPBE, without dispersion, has the same sign as r²SCAN+rVV10."}], "notes": ["No rate is given, since the barrier or the vibrations that were calculated don't support one.", "HSE06-D3(BJ)'s values are less sure, since the program warned of the surface before the step, the path's start, the saddle and the path's end (dispersion reference change)."], "states": {"about": "All of these are r²SCAN+rVV10's, unless a key names another method. An atom's number is its place in the cell, and a bonded neighbour is any atom within about 1.3 times the sum of the covalent radii, which at a saddle can be a mere contact. Energies count from the surface before the step, with any arriving gas far away. An imaginary wavenumber is from DFT's curvature along a direction that the optimiser's model gave, so its size is a lower limit. Stiff vibrations are the harmonic ones above 1300 cm⁻¹, of the atoms around the reacting bonds alone. Bader's charges are left out where their basins were doubtful, and on a slab with covalent bonds between like atoms, where their signs can mislead. Löwdin's are on another scale, and are too positive by the electrons that their orbitals miss, as their mean shows. A slab's gap and edges are those of the whole thin slab at its k-points, surface states and underside included, so they aren't the material's own. Those points omit Γ, so they can overstate even the slab's gap, and serve only to compare states. Where a molecule has no bound empty level, its LUMO is a state of its box. The dipole is the whole cell's, and is positive where its positive end is on top.", "in_order": [{"state": "the surface before the step", "is": "a minimum", "bonded_neighbours_Å": {"Si11": "Si12 2.33, Si27 2.33, Ge23 2.37", "Si12": "Si11 2.33, Si28 2.38, Si24 2.39"}, "loewdin_charges_e": {"Si11": 0.25, "Si12": -0.13, "mean of all atoms": 0.04}, "gap_eV": {"r²SCAN+rVV10": 0.59, "HSE06-D3(BJ)": 0.96}, "band_edges_from_the_vacuum_eV": {"r²SCAN+rVV10": {"highest_filled": -5.3, "lowest_empty": -4.71}, "HSE06-D3(BJ)": {"highest_filled": -5.45, "lowest_empty": -4.49}}, "dipole_e_Å": -0.29}, {"state": "the arriving gas", "is": "a molecule of BH₃", "lengths_Å": {"B145–H146": 1.19}, "stiff_vibrations_per_cm": [2560, 2691, 2692], "bonded_neighbours_Å": {"B145": "H147 1.19, H148 1.19, H146 1.19", "H146": "B145 1.19"}, "loewdin_charges_e": {"B145": 0.02, "H146": 0.06, "mean of all atoms": 0.05}, "homo_lumo_gap_eV": {"r²SCAN+rVV10": 6.27, "HSE06-D3(BJ)": 7.17}}, {"state": "the path's start", "is": "a minimum", "energy_eV": -2.18, "lengths_Å": {"B145–Si12": 2.03, "H146–Si11": 1.61, "B145–H146": 1.41}, "stiff_vibrations_per_cm": [1338, 1701, 2528, 2624], "bonded_neighbours_Å": {"Si11": "H146 1.61, B145 2.28, Si27 2.35, Si12 2.36, Ge23 2.39", "Si12": "B145 2.03, Si28 2.35, Si24 2.35, Si11 2.36", "B145": "H147 1.20, H148 1.20, H146 1.41, Si12 2.03, Si11 2.28", "H146": "B145 1.41, Si11 1.61"}, "loewdin_charges_e": {"Si11": 0.32, "Si12": 0.15, "B145": -0.48, "H146": 0.09, "mean of all atoms": 0.04}, "gap_eV": {"r²SCAN+rVV10": 0.64, "HSE06-D3(BJ)": 1.02}, "dipole_e_Å": -0.34, "other_bonds_since_the_reactants": "Si11–B145 formed"}, {"state": "the saddle", "is": "a saddle", "energy_eV": -2.09, "lengths_Å": {"B145–Si12": 1.97, "H146–Si11": 1.52, "B145–H146": 1.96}, "angles_deg": {"H146–B145–Si12": 102, "B145–H146–Si11": 90}, "imaginary_wavenumber_per_cm": 264, "stiff_vibrations_per_cm": [2027, 2561, 2659], "bonded_neighbours_Å": {"Si11": "H146 1.52, Si27 2.35, Si12 2.42, Ge23 2.40, B145 2.49", "Si12": "B145 1.97, Si28 2.35, Si24 2.36, Si11 2.42", "B145": "H147 1.19, H148 1.19, Si12 1.97, Si11 2.49", "H146": "Si11 1.52"}, "loewdin_charges_e": {"Si11": 0.23, "Si12": 0.19, "B145": -0.34, "H146": 0.02, "mean of all atoms": 0.04}, "gap_eV": {"r²SCAN+rVV10": 0.64, "HSE06-D3(BJ)": 1.02}, "dipole_e_Å": -0.32}, {"state": "the path's end", "is": "a minimum", "energy_eV": -2.11, "lengths_Å": {"B145–Si12": 1.94, "H146–Si11": 1.5, "B145–H146": 2.48}, "stiff_vibrations_per_cm": [2131, 2568, 2663], "bonded_neighbours_Å": {"Si11": "H146 1.50, Si27 2.36, Si12 2.47, Ge23 2.40", "Si12": "B145 1.94, Si28 2.36, Si24 2.36, Si11 2.47", "B145": "H147 1.19, H148 1.19, Si12 1.94", "H146": "Si11 1.50"}, "loewdin_charges_e": {"Si11": 0.21, "Si12": 0.21, "B145": -0.28, "H146": -0.02, "mean of all atoms": 0.04}, "gap_eV": {"r²SCAN+rVV10": 0.64, "HSE06-D3(BJ)": 1.02}, "dipole_e_Å": -0.31}]}, "structures": {"about": "Positions in Å of the reacting groups and the atoms that hold them, with the vacuum along +z. The slab is periodic in its plane, so two bonded atoms may be printed a cell apart. The minima and saddles are r²SCAN+rVV10's.", "the path's start": "Si11 8.62 7.81 14.86; Si12 10.96 7.76 15.08; Ge23 7.90 5.72 13.95; Si24 11.54 5.83 13.88; Si27 7.95 9.85 13.90; Si28 11.54 9.68 13.85; B145 9.85 7.79 16.77; H146 8.47 7.83 16.46; H147 9.89 8.83 17.37; H148 9.84 6.75 17.36", "the saddle": "Si11 8.53 7.82 14.99; Si12 10.95 7.76 15.07; Ge23 7.91 5.75 13.95; Si24 11.53 5.82 13.87; Si27 7.95 9.82 13.90; Si28 11.54 9.68 13.85; B145 10.16 7.79 16.87; H146 8.24 7.83 16.48; H147 10.03 8.84 17.42; H148 9.98 6.76 17.44", "the path's end": "Si11 8.49 7.82 15.06; Si12 10.96 7.76 15.08; Ge23 7.91 5.77 13.95; Si24 11.53 5.82 13.86; Si27 7.95 9.80 13.90; Si28 11.54 9.68 13.84; B145 10.42 7.80 16.94; H146 7.99 7.83 16.47; H147 10.24 8.85 17.48; H148 10.21 6.77 17.51"}, "notes_on_the_results": {"doubts": ["The program warned of the lowest product in HSE06-D3(BJ) (dispersion reference change)."]}, "run_times": ["relaxations with the learned potential PET-MAD and D3(BJ) (144 atoms): 56 s on 8 vCPUs (AMD EPYC).", "r²SCAN+rVV10 relaxation in our DFT code, with the learned potential PET-MAD choosing the steps, 12 runs (144 to 148 atoms): 93 to 241 s each on 16 vCPUs (AMD EPYC, Intel Xeon).", "r²SCAN+rVV10 single point in our DFT code, with a search for lower electronic states, 15 runs (144 to 148 atoms): 189 to 817 s each on 16 vCPUs (AMD EPYC, AMD EPYC 9755, Intel Xeon, Intel Xeon 6975P-C, Intel Xeon Platinum 8375C).", "search for the step's paths with the learned potential PET-MAD and D3(BJ), 2 runs (148 to 162 atoms): 1,475 to 2,983 s each on 16 vCPUs (AMD EPYC, Intel Xeon).", "r²SCAN+rVV10 relaxation of a molecule in our DFT code, with the learned potential PET-MAD choosing the steps (4 atoms): 18 s on 8 vCPUs (AMD EPYC).", "r²SCAN+rVV10 single point of a molecule in our DFT code, with a search for lower electronic states (4 atoms): 20 s on 8 vCPUs (AMD EPYC).", "r²SCAN+rVV10 search for saddles and their ends in our DFT code, with the learned potential PET-MAD choosing the steps (148 atoms): 861 s on 16 vCPUs (AMD EPYC).", "search for the lowest product with the learned potential PET-MAD and D3(BJ) (148 atoms): 286 s on 16 vCPUs (Intel Xeon).", "rev-vdW-DF2 single point in our DFT code, with a search for lower electronic states, 2 runs (144 to 148 atoms): 102 to 302 s each on 16 vCPUs (AMD EPYC, AMD EPYC 9755).", "RPBE single point in our DFT code, with a search for lower electronic states, 2 runs (144 to 148 atoms): 96 to 192 s each on 16 vCPUs (AMD EPYC, AMD EPYC 9755).", "HSE06-D3(BJ) single point in our DFT code, with a search for lower electronic states (148 atoms): 30 s on one H100.", "rev-vdW-DF2 single point of a molecule in our DFT code, with a search for lower electronic states (4 atoms): 9 s on 8 vCPUs (AMD EPYC).", "RPBE single point of a molecule in our DFT code, with a search for lower electronic states (4 atoms): 6 s on 8 vCPUs (AMD EPYC).", "HSE06-D3(BJ) single point of a molecule in our DFT code, with a search for lower electronic states (4 atoms): 12 s on 8 vCPUs (AMD EPYC).", "HSE06-D3(BJ) single point in our DFT code, with a search for lower electronic states (144 atoms): 23 s on one H200.", "rev-vdW-DF2 single points on 3 structures in our DFT code, with a search for lower electronic states (148 atoms): 495 s on 16 vCPUs (AMD EPYC).", "RPBE single points on 3 structures in our DFT code, with a search for lower electronic states (148 atoms): 304 s on 16 vCPUs (AMD EPYC).", "HSE06-D3(BJ) single points on 3 structures in our DFT code, with a search for lower electronic states (148 atoms): 93 s on one H200.", "r²SCAN+rVV10 force constants by finite differences in our DFT code, 4 runs (144 to 148 atoms): 718 to 1,481 s each on 16 vCPUs (AMD EPYC, Intel Xeon).", "r²SCAN+rVV10 force constants by finite differences in our DFT code (4 atoms): 39 s on 8 vCPUs (AMD EPYC)."]}